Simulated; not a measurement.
{"formula": "ZrTi5Mn4", "space_group": "P4/mmm", "property": "relaxed structure and formation energy", "method": {"name": "r²SCAN", "program": "dft", "known_error": "On magnetic metals in our tests, it missed measured formation enthalpies by 0.08 eV per atom and volumes by 2% on average. Its competing phases and elements may have used any of our builds. Put on one zero, their energies agreed within 0.13 meV per atom in nine of ten, but about one magnetic run in fifty ended in another state."}, "notes": ["A learned potential took the relaxation's first steps, and DFT finished it. No distortion of lower symmetry was looked for, except any that an order of spins or orbitals brings, so the crystal may be unstable against one.", "The hull is built from a list of measured and predicted phases of these elements, in the same method. Most of those were relaxed by a learned potential and then loosely by DFT, which in a few left the potential's cell as it was.", "In our tests the cohesive energies of 22 transition metals missed by 0.4 eV per atom on average, and a compound carries its elements' errors in proportion.", "The states at the Fermi level are averaged over about 0.1 eV.", "A label such as Ti1 counts that element's sites, in the structure's order.", "Our list of phases has no other structure of this formula, so none was compared.", "r²SCAN can give a metal moments that are too large, or that the real one lacks, and can choose the wrong order."], "caution": "Some of these results are doubtful; see the notes after them.", "structure": {"cell": {"a": 3.021, "c": 16.373}, "sites": [["Zr", "1a", 0, 0, 0], ["Ti", "1d", 0.5, 0.5, 0.5], ["Ti", "2h", 0.5, 0.5, 0.1369], ["Ti", "2h", 0.5, 0.5, 0.3115], ["Mn", "2g", 0, 0, 0.2215], ["Mn", "2g", 0, 0, 0.4078]], "relaxed_in": "r²SCAN", "before_relaxation": {"source": "a calculated one from the Alexandria database", "space_group": "P4/mmm", "cell": {"a": 3.009, "c": 16.219}, "sites": [["Zr", "1a", 0, 0, 0], ["Ti", "1d", 0.5, 0.5, 0.5], ["Ti", "2h", 0.5, 0.5, 0.1387], ["Ti", "2h", 0.5, 0.5, 0.3161], ["Mn", "2g", 0, 0, 0.2223], ["Mn", "2g", 0, 0, 0.4085]]}}, "values": {"formation_energy_eV_per_atom": -0.071, "energy_above_hull_meV_per_atom": 30, "cohesive_energy_eV_per_atom": 4.27, "band_gap_eV": 0.0, "states_at_fermi_level_per_eV_per_atom": 0.97, "unenhanced_sommerfeld_coefficient_mJ_per_K2_per_mol_of_atoms": 2.28, "density_g_per_cm3": 6.11, "volume_Å3_per_atom": 14.95, "magnetic_order": "ferrimagnetic", "kind_of_order_is_decided_in_this_method": false, "net_moment_μB_per_formula_unit": 2.46, "dimensions_of_bonding": 3, "is_polar": false, "nearest_neighbours_Å": {"Ti–Mn": 2.55, "Zr–Zr": 3.02}, "neighbours": {"Zr": "4 Zr at 3.02 Å and 8 Ti at 3.10 Å [cuboctahedron]", "Ti1": "8 Mn at 2.62 Å and 6 Ti (4 at 3.02 and 2 at 3.09 Å)", "Ti2": "4 Mn at 2.55 Å, 5 Ti (1 at 2.86 and 4 at 3.02 Å) and 4 Zr at 3.10 Å", "Ti3": "8 Mn (4 at 2.60 and 4 at 2.66 Å) and 6 Ti (1 at 2.86, 4 at 3.02 and 1 at 3.09 Å)", "Mn1": "8 Ti (4 at 2.55 and 4 at 2.60 Å) and 5 Mn (4 at 3.02 and 1 at 3.05 Å)", "Mn2": "8 Ti (4 at 2.62 and 4 at 2.66 Å) and 6 Mn (5 at 3.02 and 1 at 3.05 Å)"}, "shortest_distances_of_other_pairs_Å": {"Zr–Mn": 3.63}, "lowest_mixture_of_other_formulas": [{"formula": "TiMn", "space_group": "Pm-3m", "share_of_atoms": 0.4, "formation_energy_eV_per_atom": -0.124, "structure_is_by_analogy": true}, {"formula": "ZrMn2", "space_group": "P6_3/mmc", "share_of_atoms": 0.3, "formation_energy_eV_per_atom": -0.171, "structure_is_from": "the Materials Project"}, {"formula": "Ti", "share_of_atoms": 0.3}], "energy_above_that_mixture_meV_per_atom": 30}, "notes_on_the_results": {"notes": ["The formation energy is relative to ω-Zr (lower in r²SCAN than its usual form), ω-Ti (lower in r²SCAN than its usual form) and antiferromagnetic δ-Mn (lower in r²SCAN than its usual form).", "The magnetic order is undecided, since the lowest states are too close to rank with confidence."]}, "run_times": {"relaxation_and_ground_state": ["The learned potential PET-OMat, first guess at the structure, which DFT may not use (10 atoms): 10 s on 4 vCPUs (AMD EPYC).", "r²SCAN single point, 3 runs (10 atoms, spin-polarised): from 22 s (64 k-points) to 55 s (392 k-points, light settings) on 4 vCPUs (AMD EPYC), summing to 2.0 min.", "r²SCAN single point, 11 runs (20 atoms, spin-polarised, light settings): from 39 s to 1.8 min (both of those: 200 k-points) on 16 vCPUs, summing to 13 min.", "r²SCAN relaxation, 4 runs (spin-polarised): from 26 s (10 atoms, 324 k-points, 7 steps) to 91 s (20 atoms, 288 k-points, 5 steps) on 16 vCPUs (AMD EPYC), summing to 3.4 min.", "r²SCAN single point, 18 runs (10 atoms): from 9 s (324 k-points, light settings) to 50 s (324 k-points, spin-polarised, light settings) on 4 vCPUs, summing to 8.7 min.", "r²SCAN single point, 13 runs (spin-polarised): from 13 s (10 atoms, 576 k-points) to 85 s (20 atoms, 196 k-points, light settings) on 16 vCPUs (AMD EPYC), summing to 9.1 min.", "r²SCAN relaxation (20 atoms, 132 k-points, spin-polarised, 7 steps): 6.1 min on 16 vCPUs (AMD EPYC).", "r²SCAN single point with band energies (10 atoms, 576 k-points, bands at 162 k-points, spin-polarised): 23 s on 16 vCPUs (AMD EPYC).", "Together these used 9.3 vCPU-hours."]}}